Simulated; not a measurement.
{"formula": "C4H10K2O12P4Zn2", "space_group": "P-1", "property": "orbital make-up of the electronic states", "method": {"name": "r²SCAN+rVV10, with Löwdin's projections of the states", "program": "our DFT code", "known_error": "In our tests on 61 crystals, our DFT code and VASP agreed within 0.05 eV on a centre and 1 point on a share nine times in ten, but another choice of orbitals often changes a share by 10 to 60% of itself, and typically moves a centre by 0.1 eV, or by 0.3 for an early metal's d and 0.7 for a metal's p."}, "notes": ["Our DFT code projects the states on free atoms' orbitals, made orthogonal by Löwdin's method, and our own script averages over energy, so counts and shares are approximate.", "A shell's centre is the mean energy of the middle 80% of its filled states, over all its element's atoms, and its marks are the means around their 10% and 90% points. Its count includes its share of the bonds, so a formally empty shell has one too.", "What a shell has below the lowest energy that is counted, as in the 2s bands of N, O and F, is left out, so its count can be short.", "In our tests against measurement (in arXiv:1505.05245 and arXiv:2007.11150), r²SCAN put the d states of Zn and Cd 1.6 to 3.2 eV too high.", "Energies are from the valence-band top, and states are counted down to −12 eV, or −17 for K 3p and Zn 3d. A shell may have gaps between its marks, so its centre is a mean and needn't be a level. Weight in a distant band can pull a mark far out, and the centre too.", "The shares of the highest filled and the lowest empty state are means over any states that are degenerate with them. Those within 0.3 eV can differ, since a flatter band nearby can outweigh that state.", "The remaining notes are on the crystal's structure and ground state.", "The gap in r²SCAN+rVV10 is typically 20 to 30% too narrow, by our tests."], "caution": "Some of these results are doubtful; see the notes after them.", "values": {"filled_shells": {"K 3p": {"electrons_per_atom": 6.0, "centre_eV": -10.88, "lower_mark_eV": -11.0, "upper_mark_eV": -10.8}, "Zn 3d": {"electrons_per_atom": 9.9, "centre_eV": -3.73, "lower_mark_eV": -5.4, "upper_mark_eV": -1.6}, "H 1s": {"electrons_per_atom": 0.6, "centre_eV": -4.91, "lower_mark_eV": -9.8, "upper_mark_eV": -1.8}, "C 2p": {"electrons_per_atom": 3.4, "centre_eV": -3.85, "lower_mark_eV": -7.2, "upper_mark_eV": -0.8}, "P 3p": {"electrons_per_atom": 1.3, "centre_eV": -4.92, "lower_mark_eV": -8.6, "upper_mark_eV": -2.3}, "O 2p": {"electrons_per_atom": 5.1, "centre_eV": -2.61, "lower_mark_eV": -6.5, "upper_mark_eV": -0.4}}, "shares_within_0.3_eV_of_the_valence_band_top_percent": {"O 2p": 78, "C 2p": 11, "Zn 3d": 6, "H 1s": 1, "P 3p": 1, "the rest": 4}, "shares_within_0.3_eV_of_the_conduction_band_bottom_percent": {"H 1s": 5, "O 2p": 4, "C 2p": 3, "P 3p": 3, "the rest": 85}, "shares_of_the_highest_filled_state_percent": {"O 2p": 62, "C 2p": 26, "H 1s": 2, "Zn 3d": 2, "P 3p": 2, "the rest": 6}, "shares_of_the_lowest_empty_state_percent": {"H 1s": 4, "C 2p": 3, "O 2p": 3, "P 3p": 2, "the rest": 87}}, "structure": {"cell": {"a": 8.146, "b": 9.09, "c": 10.141, "alpha": 88.69, "beta": 81.85, "gamma": 88.61}, "sites": [["K", "2i", 0.2406, 0.4303, 0.4112], ["K", "2i", 0.2438, 0.0605, 0.9143], ["Zn", "2i", 0.2376, 0.7915, 0.1642], ["Zn", "2i", 0.257, 0.7, 0.665], ["H", "2i", 0.0736, 0.3674, 0.0715], ["H", "2i", 0.0924, 0.1205, 0.5628], ["H", "2i", 0.123, 0.881, 0.4379], ["H", "2i", 0.1375, 0.6049, 0.9394], ["H", "2i", 0.2696, 0.2874, 0.6972], ["H", "2i", 0.2933, 0.1712, 0.1978], ["H", "2i", 0.3276, 0.4764, 0.0807], ["H", "2i", 0.352, 0.0411, 0.4255], ["H", "2i", 0.4006, 0.393, 0.9271], ["H", "2i", 0.4389, 0.9558, 0.6455], ["C", "2i", 0.0127, 0.9521, 0.438], ["C", "2i", 0.0219, 0.5474, 0.9368], ["C", "2i", 0.4393, 0.4372, 0.0171], ["C", "2i", 0.4738, 0.9902, 0.4315], ["P", "2i", 0.0304, 0.0614, 0.2858], ["P", "2i", 0.0432, 0.4408, 0.7875], ["P", "2i", 0.4717, 0.8009, 0.3836], ["P", "2i", 0.4747, 0.7129, 0.8943], ["O", "2i", 0.0868, 0.9596, 0.1673], ["O", "2i", 0.1046, 0.5394, 0.666], ["O", "2i", 0.1295, 0.6133, 0.2297], ["O", "2i", 0.1447, 0.8792, 0.7275], ["O", "2i", 0.155, 0.1824, 0.2939], ["O", "2i", 0.166, 0.3143, 0.8051], ["O", "2i", 0.3167, 0.7735, 0.9742], ["O", "2i", 0.3422, 0.7151, 0.4755], ["O", "2i", 0.3526, 0.2635, 0.6039], ["O", "2i", 0.3961, 0.1612, 0.12], ["O", "2i", 0.4435, 0.8012, 0.238], ["O", "2i", 0.4484, 0.6589, 0.7573]], "relaxed_in": "r²SCAN+rVV10", "starting_structure": "a measured one from the Crystallography Open Database"}, "ground_state": {"method": "r²SCAN+rVV10", "program": "our DFT code", "energy_above_hull_meV_per_atom": 26, "magnetic_order": "none"}, "notes_on_the_results": {"notes": ["The highest energy at which K 3p holds most of the states is −10.76 eV, and the next band begins 0.05 eV above that.", "The rest of the states lies in shells that aren't named, such as most elements' outer s, or in no orbital, as between the atoms. At the conduction-band bottom it is so large that the named shells are a poor description. Most metals' empty p shells aren't projected on, so their neighbours' counts and shares take in part of that weight."]}, "run_times": {"this_property": ["Our DFT code, r²SCAN+rVV10 single point with density of states (68 atoms, 3×3×3 k-mesh, 252-point k-mesh for the density of states): 3.9 min on 16 vCPUs (AMD EPYC)."]}}